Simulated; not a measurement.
{"formula": "Zn2P2S6", "space_group": "C2/m", "property": "point defect", "of": {"defect": "Zn vacancy"}, "method": {"name": "r²SCAN+rVV10 supercell at one k-point, searched from several starting structures in PBEsol, corrected for its size, and set against HSE06's band edges", "program": "VASP 6.6.1, with our DFT code for the band edges and the permittivity, and pydefect 0.10.1 for the correction"}, "notes": ["Charges from +2 to −2 were calculated, in a supercell of 50 atoms whose images lie 10.2 Å apart. There, at one mean-value k-point, away from Γ, VASP relaxed 15 defect structures with PBEsol, and then, with r²SCAN+rVV10, the best at each charge that the defect held. A relaxation stops, often at its first step in the second functional, once it is predicted to gain under 4 meV more in the first or 8 meV in the second, and that gain is counted. One that runs out of steps may have up to 50 meV left. The size correction (after Kumagai and Oba) uses a static permittivity of 5.0 to 18.0 by axis.", "The remaining notes are on the crystal's structure and ground state.", "The gap in r²SCAN+rVV10 is typically 20 to 30% too narrow, by our tests."], "caution": "Some of these results are doubtful; see the notes after them.", "structure": {"cell": {"a": 5.946, "b": 10.297, "c": 6.758, "beta": 106.93}, "sites": [["Zn", "4g", 0, 0.1674, 0], ["P", "4i", 0.4434, 0, 0.8303], ["S", "4i", 0.2505, 0, 0.2462], ["S", "8j", 0.2474, 0.3345, 0.2474]], "relaxed_in": "r²SCAN+rVV10", "starting_structure": "a calculated one from the Materials Project"}, "values": {"host_band_gap_eV": 3.18, "stable_charges": null, "transition_levels": [{"charges": "0/-2", "above_valence_band_eV": 0.44, "below_conduction_band_eV": 2.74}], "formation_energy_with_fermi_level_at_valence_band_top_eV": {"0": 2.11, "-2": 2.99}, "formation_energy_with_fermi_level_in_mid_gap_eV": -0.19, "growth_for_these_energies": {"favours_the_defect": "most", "chemical_potentials_from_elements_at_0_K_eV": {"Zn": -1.69}, "in_equilibrium_with": ["solid Zn₄(P₂S₆)₃ from the Materials Project"]}, "opposite_growth": {"chemical_potentials_from_elements_at_0_K_eV": {"Zn": -1.59}, "in_equilibrium_with": ["elemental P", "solid ZnS from the Materials Project"], "adds_to_formation_energy_eV": 0.1}}, "ground_state": {"method": "r²SCAN+rVV10", "program": "our DFT code", "energy_above_hull_meV_per_atom": 0, "magnetic_order": "none"}, "notes_on_the_results": {"notes": ["Aligned by the mean electrostatic potential, HSE06's valence-band top lies 0.43 eV below r²SCAN+rVV10's, and its conduction-band bottom 0.21 eV above r²SCAN+rVV10's, whose gap is 2.54 eV with the supercell's settings. Unless it is said below, a deep level stays put while those edges move, so its depth changes by that edge's shift.", "The level (0/−2) is where those two charges cross, but the charge −1 may be stable between them, since its hole might trap itself in so polar a crystal, and no distortion that would trap it was calculated. The charge of 0 may not be stable at all, since the state at a charge of −1 may lie lower.", "At a charge of 0, one S atom nearby moves 1.1 Å, and then has 1 P at 2.15 Å and 1 S at 2.16 Å, while one other S atom moves 0.7 Å towards the site. At a charge of −2, its 6 nearest S (at first 2.55 Å away) move about 0.1 Å outwards.", "These further numbers aren't settled. A state at a charge of −1 isn't counted, since a carrier might trap itself more deeply. If it is counted, then by r²SCAN+rVV10's own states, at 0, −1 and −2, the metastable (−1/−2) lies 0.30 eV above the valence-band top. A carrier in a wide orbital is counted from its band edge there, and moves with it from r²SCAN to HSE06. The energy of so spread a hole depends on the cell. At its one k-point, the perfect crystal's highest filled level lies 0.25 eV below the valence-band top.", "A separate search, for the crystal's doping limits, found this defect lower, with a formation energy at the valence-band top of 8.92 eV at a charge of −4. So which charges are stable isn't settled, nor is any level or energy that this undercuts. Two or more of the vacancy's holes can bond the anions around it in many ways, and the search began from few of those. In our tests on cations' vacancies a wider one lowered some states by over 1 eV, and changed the stable charges of 25 of 38, mostly by adding a positive one low in the gap. So at the charges that hold that many holes the energy may be too high, and a stable charge or a level may be missing or wrong.", "These numbers aren't settled, and are only for information. The charges that came out stable are 0 and −2.", "With the Fermi level less than 1.68 eV below the conduction-band bottom its energy is below zero, so it would form until it had pushed the Fermi level back.", "Only the nearest neighbours are listed, so longer bonds may be left out. HSE06 often makes so wide a gap too narrow, by a few tenths of an eV or, in the widest, by over 2 eV, so levels may lie further from one edge or both than is given, and one just inside the true gap may be missed. The edges' error also passes into the formation energies of charged states, and of those with a shallow or localised carrier."], "on_the_method": {"known_error": "This sort of defect wasn't checked systematically, but donors' levels deeper than 0.1 eV were 0.4 eV from measured ones on average, and anion vacancies' 0.6 eV; formation energies were 0.5 eV off for Schottky and Frenkel pairs, nearly all in halides, and a like calculation of neutral oxygen vacancies was 0.8 eV off."}}, "run_times": {"this_property": ["Our DFT code, r²SCAN single point, 2 runs (10 atoms): 4 s (48 k-points) and 12 s (192 k-points) on 4 vCPUs.", "Our DFT code, r²SCAN single point with band energies, 3 runs (10 atoms, 48 k-points): from 10 s (bands at 54 k-points) to 14 s (bands at 119 k-points) on 4 vCPUs, summing to 37 s.", "Our DFT code, HSE06 single point with band energies (10 atoms, 48 k-points, bands at 6 k-points): 75 s on 16 vCPUs (AMD EPYC).", "Our DFT code, r²SCAN single point with band energies (10 atoms, 100 k-points, bands at 4 k-points): 10 s on 4 vCPUs (AMD EPYC).", "Our DFT code, r²SCAN DFPT Γ-point phonons, permittivity and Born charges with their ground state (10 atoms, 84 k-points, further k-points of its own for the field's response): 5 s on one H100 GPU.", "pydefect, finite-size charge corrections, 14 runs: 2 to 4 s each on 4 vCPUs (AMD EPYC), summing to 48 s.", "Its runs, timed or not, include those on the perfect crystal, and any on an element, but not those behind its hull of competing phases."]}}